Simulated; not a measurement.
{"formula": "SrCaCr(PO4)2", "space_group": "P-1", "property": "magnetic ground state among collinear orders", "method": {"name": "r²SCAN+U (U = 1 eV on Cr)", "program": "dft", "known_error": "On oxides and halides with a U in our tests, it told rightly whether a magnet has a net moment or is an antiferromagnet in 158 of 184, missed measured ordered moments by 0.3 μB on average, and gave an order to 10 of 11 that really have none. Its competing phases and elements may have used one too. Put on one zero, their energies agreed within 0.13 meV per atom in nine of ten, but about one magnetic run in fifty ended in another state."}, "notes": ["The moments are spins alone, and a site's is that within a sphere whose radius is about 0.4 of its atom's shortest bond.", "In our tests on oxides, the gap in r²SCAN with a U missed measured ones by 0.5 eV on average, and was about as often too wide as too narrow."], "caution": "Some of these results are doubtful; see the notes after them.", "structure": {"cell": {"a": 5.87, "b": 6.677, "c": 9.322, "alpha": 107.83, "beta": 105.42, "gamma": 95.33}, "sites": [["Sr", "2i", 0.1939, 0.1989, 0.4257], ["Ca", "2i", 0.4665, 0.5813, 0.8282], ["Cr", "2i", 0.1373, 0.8469, 0.037], ["P", "2i", 0.131, 0.5914, 0.2738], ["P", "2i", 0.3622, 0.0273, 0.7886], ["O", "2i", 0.1086, 0.4063, 0.117], ["O", "2i", 0.0704, 0.4552, 0.658], ["O", "2i", 0.1859, 0.9081, 0.8465], ["O", "2i", 0.1184, 0.8, 0.2374], ["O", "2i", 0.2413, 1.0032, 0.6181], ["O", "2i", 0.381, 0.5931, 0.3827], ["O", "2i", 0.4152, 0.0883, 0.1961], ["O", "2i", 0.4594, 0.2632, 0.8994]], "relaxed_in": "r²SCAN+U (U = 1 eV on Cr)", "starting_structure": "a calculated one from the Materials Project"}, "values": {"magnetic_order": "antiferromagnetic", "kind_of_order_is_decided_in_this_method": true, "net_moment_μB_per_formula_unit": 0.0, "site_moments_μB": {"Cr": [2.99, -2.99]}, "list_of_orders": [{"order": "the ground state's order (spins opposed in all of the Cr–Cr pairs at 2.85 Å, all at 4.54 Å, all at 4.86 Å and all at 8.05 Å)", "energy_meV_per_magnetic_atom": -126}, {"order": "spins opposed in all of the Cr–Cr pairs at 2.85 Å, all at 4.54 Å, all at 4.86 Å and none at 8.05 Å", "energy_meV_per_magnetic_atom": -126}, {"order": "spins opposed in all of the Cr–Cr pairs at 2.85 Å, none at 4.54 Å, all at 4.86 Å and none at 8.05 Å", "energy_meV_per_magnetic_atom": -126}, {"order": "spins opposed in all of the Cr–Cr pairs at 2.85 Å, all at 4.54 Å, none at 4.86 Å and none at 8.05 Å", "energy_meV_per_magnetic_atom": -126}, {"order": "parallel spins", "energy_meV_per_magnetic_atom": 0}]}, "ground_state": {"method": "r²SCAN+U", "program": "dft", "energy_above_hull_meV_per_atom": 34}, "notes_on_the_results": {"notes": ["By their coarse meshes of k-points, the list's energies can be several meV off.", "Spins are opposed in all of the Cr–Cr pairs at 2.85 Å. The spins form alternating (0 1 −1) layers, 2.3 to 3.8 Å apart.", "This is the lowest state found from 24 collinear starts. The list's distances and energies, per Cr, are from rougher runs with fewer k-points, on one structure close to the final one. With the two compared states relaxed and with the full k-points, this state lies 55 meV per Cr below parallel spins. The list leaves out further states, from −125 up.", "The electrons with a U may settle in several states, and this is the lowest that a search found in this cell."]}}